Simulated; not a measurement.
{"formula": "Ba2ZnMoO6", "space_group": "Fm-3m", "property": "point defect", "of": {"defect": "Mo vacancy"}, "method": {"name": "r²SCAN supercell at one k-point, searched from several starting structures in PBEsol, corrected for its size, and set against HSE06's band edges", "program": "VASP 6.6.1, with our DFT code for the band edges and the permittivity, our DFT code for the search for higher spins, and pydefect 0.10.1 for the correction", "known_error": "This sort of defect wasn't checked systematically, but donors' levels deeper than 0.1 eV were 0.4 eV from measured ones on average, and anion vacancies' 0.6 eV; formation energies were 0.5 eV off for Schottky and Frenkel pairs, nearly all in halides, and a like calculation of neutral oxygen vacancies was 0.8 eV off."}, "notes": ["The remaining notes are on the crystal's structure and ground state.", "The gap in r²SCAN is typically 20 to 30% too narrow, by our tests."], "caution": "Some of these results are doubtful; see the notes after them.", "structure": {"cell": {"a": 8.111}, "sites": [["Ba", "8c", 0.25, 0.25, 0.25], ["Zn", "4a", 0, 0, 0], ["Mo", "4b", 0.5, 0.5, 0.5], ["O", "24e", 0.2626, 0, 0]], "relaxed_in": "r²SCAN", "starting_structure": "a calculated one from the Materials Cloud three-dimensional crystals database, as copied in the data set Massive Atomic Diversity"}, "values": {"host_band_gap_eV": 3.62, "stable_charges": null, "transition_levels": [{"charges": "+4/+3", "above_valence_band_eV": null, "below_conduction_band_eV": null}, {"charges": "+3/+1", "above_valence_band_eV": null, "below_conduction_band_eV": null}, {"charges": "+1/-1", "above_valence_band_eV": null, "below_conduction_band_eV": null}, {"charges": "-1/-2", "above_valence_band_eV": null, "below_conduction_band_eV": null}, {"charges": "-2/-6", "above_valence_band_eV": null, "below_conduction_band_eV": null}], "formation_energy_with_fermi_level_at_valence_band_top_eV": {"+4": null, "+3": 0.97, "+2": 2.82, "+1": 4.61, "-1": 8.32, "-2": 10.36, "-3": null, "-6": null}, "formation_energy_with_fermi_level_in_mid_gap_eV": null, "growth_for_these_energies": {"favours_the_defect": "most", "chemical_potentials_from_elements_at_0_K_eV": {"Mo": -7.86}, "in_equilibrium_with": ["O₂ gas at 1000 K and 1 bar", "solid Ba₂MoO₅ (structure by analogy)", "solid BaZnO₂ from the Materials Project"]}, "opposite_growth": {"chemical_potentials_from_elements_at_0_K_eV": {"Mo": -0.61}, "in_equilibrium_with": ["solid Ba₂MoO₅ (structure by analogy)", "solid BaZn₁₃ from the Materials Project", "solid BaMoO₄ from the Materials Project"], "adds_to_formation_energy_eV": 7.25}, "unpaired_electrons": {"+4": 0, "+3": 1, "+1": 1, "-1": 1, "-2": null, "-6": null}}, "ground_state": {"method": "r²SCAN", "program": "our DFT code", "energy_above_hull_meV_per_atom": 0, "magnetic_order": "none"}, "notes_on_the_results": {"notes": ["Charges from +4 to −6 were calculated, in a supercell of 60 atoms whose images lie 9.9 Å apart. There, at one mean-value k-point, away from Γ, VASP relaxed 82 defect structures with PBEsol, and then, with r²SCAN, the best at each charge that the defect held. A relaxation stops, often at its first step in the second functional, once it is predicted to gain under 4 meV more in the first or 8 meV in the second, and that gain is counted. One that runs out of steps may have up to 50 meV left. The size correction (after Kumagai and Oba) uses a static permittivity of 39.", "Aligned by the mean electrostatic potential, HSE06's valence-band top lies 0.79 eV below r²SCAN's, and its conduction-band bottom 0.24 eV above r²SCAN's, whose gap is 2.59 eV with the supercell's settings. Unless it is said below, a deep level stays put while those edges move, so its depth changes by that edge's shift.", "At a charge of −6, its 6 nearest O (at first 1.93 Å away) move about 0.3 Å outwards. At a charge of −2, one O atom nearby moves 1.5 Å towards the site, and then has 2 O at 1.49 Å. At a charge of −1, with one unpaired electron and 61% of the atoms' spin on four O, one O atom nearby moves 1.5 Å towards the site, and then has 2 O at 1.43 Å. At a charge of +1, with one unpaired electron and 60% of the atoms' spin on two O, one O atom nearby moves 1.5 Å, and then has 1 O at 1.40 Å, while one other O atom moves 1.5 Å, and 5 atoms have between them formed 3 O–O bonds of 1.40 to 1.46 Å. At a charge of +3, with one unpaired electron and 94% of the atoms' spin on six O, one O atom nearby moves 1.5 Å, and then has 2 O at 1.40 to 1.43 Å, while one other O atom moves 1.5 Å, and 6 atoms have between them formed 4 O–O bonds of 1.40 to 1.43 Å.", "Where a closed shell's last filled and first empty orbitals lay close in energy and were at least partly localised, our DFT code relaxed it in r²SCAN both without spin and as a triplet. For the charge of +2, where they lay 0.39 eV apart, the triplet was then relaxed in VASP too, and there it lies 0.22 eV lower than the closed shell, and so takes its place. For the charge of 0, where they lay 0.14 eV apart, the triplet was then relaxed in VASP too, and there it lies 0.27 eV lower than the closed shell, and so takes its place. No state with opposed spins and no net moment was sought.", "At a charge of −4 or above, the vacancy's holes can bond the anions around it in many ways. So further starting structures brought those anions together, or moved one towards the empty site. The most promising new structures, if any, were also relaxed in r²SCAN, and count where it finds them clearly lower. A still lower one isn't ruled out. At a charge of −6 the correction for the cell's size is 4.2 eV. It takes the charge as a point, and hasn't been tested here at so high a charge, so what rests on that state is less sure than usual.", "This method gives each carrier all of its band edge's move from r²SCAN to HSE06, or none of it, though a carrier may really take a part. Carriers that several atoms near the defect share are given none, which may leave the calculated state too low at a charge of +4, +3, 0, −1, −4 and −5. So the energy at a charge of +4, 0, −4 or −5 turns on that, and isn't settled. That leaves the list of stable charges and the levels (+4/+3), (+3/+1), (+1/−1) and (−1/−2) unsettled.", "With the Fermi level at the conduction-band bottom, Zn on Mo's site and a distant vacancy of Zn together seem to cost less, so there this vacancy may turn into such a pair.", "O₂ is taken as no richer than at 1000 K and 1 bar, and all else is at 0 K. With the Fermi level near enough to the conduction-band bottom its energy is below zero, so it would form until it had pushed the Fermi level back.", "The size correction reaches 4.2 eV, so the energy at a charge of −3 and −6 is less sure. Its structure at a charge of +4 isn't described here, and may differ by bonds that are broken or made. Each charge's spin was chosen at a k-point that splits degenerate levels, and in PBEsol unless another came close there or a triplet was run as above, so a higher one may be the true one. Only the nearest neighbours are listed, so longer bonds may be left out. In such a compound of Mo, HSE06's gap may be too wide as well as too narrow, and the levels' depths err with it. The edges' error also passes into the formation energies of charged states, and of those with a shallow or localised carrier.", "Separate calculations, on this crystal or similar ones, suggest that, at a charge of −2, −3, −4, −5 or −6, the vacancy may have a lower structure than this search found, in which an atom of another element has left its own site for the empty one. So the values that this is estimated to change most aren't given, and others may be off by some tenths of an eV. The other values and notes are for the structures that were found, which may persist behind a barrier that wasn't calculated."]}, "run_times": {"this_property": ["Our DFT code, r²SCAN single point (10 atoms, 4×4×4 k-mesh): 4 s on 4 vCPUs (Intel Xeon 6975P-C).", "Our DFT code, HSE06 single point with band energies (10 atoms, 4×4×4 k-mesh, bands at 2 k-points): 24 s on 16 vCPUs (AMD EPYC).", "Our DFT code, r²SCAN single point with band energies (10 atoms, 5×5×5 k-mesh, bands at 4 k-points): 4 s on 4 vCPUs (AMD EPYC).", "Our DFT code, r²SCAN DFPT Γ-point phonons, permittivity and Born charges with their ground state (10 atoms, 5×5×5 k-mesh, further k-points of its own for the field's response): 19 s on 16 vCPUs (AMD EPYC).", "pydefect, finite-size charge corrections, 90 runs: 1 to 4 s each on 4 vCPUs, summing to 3.3 min.", "Our DFT code, r²SCAN relaxation of a supercell's atoms, to compare its spins, 4 runs (59 atoms, 1 k-point): from 41 s (3 steps) to 4.0 min (spin-polarised, 7 steps) on 4 vCPUs (Intel Xeon), summing to 8.5 min.", "Its runs, timed or not, include those on the perfect crystal, and any on an element, but not those behind its hull of competing phases."]}}